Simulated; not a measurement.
{"formula": "FeVO4", "space_group": "Cmcm", "property": "phonon spectrum", "method": {"name": "harmonic phonons by finite displacements in r²SCAN+U", "program": "The DFT code for the forces and phonopy 4.13 for the interpolation, with our own scripts for the force constants and sums", "known_error": "In our tests of r²SCAN on magnetic insulators, mostly with a U, the highest optical frequency at Γ, without any longitudinal shift, was typically 1% from the measured one and at worst 35% (17 crystals), and the entropy, which lacks the spins' part, up to 22% too low (4)."}, "notes": ["The force constants are from frozen waves at 10 distinct wavevectors, on a superlattice that is at least 11 Å across.", "The LO–TO splitting is from Born charges and ε∞ found by perturbation theory with PBEsol+U, on the crystal as relaxed in PBEsol+U, with a U of 3.5 eV on Fe and 2.4 eV on V, so the longitudinal modes and the highest frequency are less sure than the rest.", "The optical frequencies at Γ are without the shift of the longitudinal modes.", "The sums over the modes are given whether or not the crystal survives to each temperature, and leave out anharmonicity, thermal expansion and the spins' part.", "An instability between the calculated wavevectors could be missed, as could a weak one to a uniform strain.", "The Debye temperature is that of a Debye spectrum with the same mean frequency, and can lie far from the usual one, which rests on the sound waves.", "The dispersion's lines are in the reciprocal axes of the conventional cell, and run from Γ up to the wave that doubles the primitive cell. A point with * is interpolated, which is least sure for the lowest branches, and can make a real mode imaginary. At ζ = 0 the longitudinal modes have their shift for that direction.", "Wavevectors q are in the reciprocal axes of the conventional cell. After ≡ comes the shortest equivalent one.", "The remaining notes are on the crystal's structure and ground state.", "In our tests on oxides, the gap in r²SCAN with a U missed measured ones by 0.5 eV on average, and was about as often too wide as too narrow.", "r²SCAN+U can choose the wrong magnetic order, or give one to a crystal that really has none."], "structure": {"cell": {"a": 5.606, "b": 8.255, "c": 6.191}, "sites": [["Fe", "4a", 0, 0, 0], ["V", "4c", 0, 0.3573, 0.25], ["O", "8f", 0, 0.2382, 0.0341], ["O", "8g", 0.2363, 0.977, 0.25]], "relaxed_in": "r²SCAN+U (U = 2.5 eV on Fe and 1 eV on V)", "starting_structure": "a measured one from the Crystallography Open Database"}, "values": {"has_imaginary_modes": false, "highest_frequency_cm-1": 1000, "optical_frequencies_at_gamma_cm-1": [155, 158, 160, 175, 189, 205, 220, 227, 227, 273, 273, 290, 331, 339, 351, 366, 371, 375, 388, 396, 396, 402, 409, 424, 437, 644, 645, 730, 748, 847, 916, 923, 927], "highest_longitudinal_frequency_at_gamma_cm-1": 998, "frequencies_at_zone_boundary_cm-1": {"q = (1/2, 1/2, 0)": [86, 102, 121, 144, 158, 182, 184, 194, 216, 235, 246, 252, 255, 277, 307, 312, 322, 337, 348, 350, 354, 371, 374, 380, 419, 442, 452, 476, 696, 706, 716, 822, 864, 897, 929, 960], "q = (1, 0, 0) ≡ (0, 1, 0)": [97, 100, 150, 156, 162, 166, 173, 179, 208, 222, 242, 251, 262, 263, 275, 292, 294, 317, 337, 350, 354, 371, 385, 396, 435, 438, 446, 517, 659, 663, 782, 815, 872, 889, 917, 993], "q = (0, 0, 1/2)": [99, 99, 104, 104, 132, 132, 196, 196, 243, 243, 245, 245, 271, 271, 275, 275, 347, 347, 356, 356, 397, 397, 400, 400, 414, 414, 460, 460, 644, 644, 737, 737, 919, 919, 941, 941], "q = (1, 0, 1/2) ≡ (0, 1, 1/2)": [104, 104, 150, 150, 171, 171, 209, 209, 222, 222, 238, 238, 257, 257, 269, 269, 316, 316, 317, 317, 387, 387, 408, 408, 421, 421, 470, 470, 660, 660, 795, 795, 888, 888, 951, 951], "q = (1/2, 1/2, 1/2)": [118, 118, 132, 132, 176, 176, 201, 201, 221, 221, 245, 245, 260, 260, 318, 318, 330, 330, 339, 339, 362, 362, 397, 397, 420, 420, 456, 456, 695, 695, 760, 760, 892, 892, 943, 943]}, "dispersion_cm-1": {"(ζ, 0, 0)": {"ζ = 0": [0, 0, 0, 155, 159, 160, 175, 189, 214, 220, 227, 227, 273, 273, 330, 339, 351, 366, 371, 375, 375, 388, 396, 396, 402, 409, 424, 437, 645, 730, 748, 844, 847, 916, 923, 927], "ζ = 1/2": [99, 108, 124, 147, 159, 175, 179, 184, 221, 238, 249, 250, 256, 290, 303, 315, 329, 331, 341, 346, 362, 363, 375, 391, 423, 427, 439, 484, 686, 712, 722, 843, 859, 902, 918, 957], "ζ = 1": [97, 100, 150, 156, 162, 166, 173, 179, 208, 222, 242, 251, 262, 263, 275, 292, 294, 317, 337, 350, 354, 371, 385, 396, 435, 438, 446, 517, 659, 663, 782, 815, 872, 889, 917, 993]}, "(0, ζ, 0)": {"ζ = 0": [0, 0, 0, 155, 159, 160, 175, 189, 205, 220, 227, 227, 273, 290, 315, 331, 340, 351, 366, 371, 375, 393, 396, 396, 402, 409, 437, 480, 644, 645, 748, 796, 847, 916, 923, 998], "ζ = 1/2": [66, 74, 113, 153, 158, 160, 170, 190, 213, 216, 235, 242, 265, 290, 290, 308, 317, 318, 354, 358, 374, 376, 392, 397, 409, 425, 469, 487, 651, 655, 768, 806, 860, 902, 920, 999], "ζ = 1": [97, 100, 150, 156, 162, 166, 173, 179, 208, 222, 242, 251, 262, 263, 275, 292, 294, 317, 337, 350, 354, 371, 385, 396, 435, 438, 446, 517, 659, 663, 782, 815, 872, 889, 917, 993]}, "(0, 0, ζ)": {"ζ = 0": [0, 0, 0, 155, 160, 163, 189, 199, 205, 220, 227, 227, 273, 273, 290, 331, 339, 366, 371, 375, 383, 388, 396, 402, 409, 424, 437, 457, 644, 645, 730, 748, 916, 923, 927, 937], "ζ = 1/4*": [51, 54, 79, 139, 146, 154, 190, 203, 212, 223, 242, 247, 265, 268, 286, 316, 335, 353, 361, 381, 383, 392, 396, 404, 409, 421, 449, 459, 644, 645, 731, 745, 915, 922, 934, 940], "ζ = 1/2": [99, 99, 104, 104, 132, 132, 196, 196, 243, 243, 245, 245, 271, 271, 275, 275, 347, 347, 356, 356, 397, 397, 400, 400, 414, 414, 460, 460, 644, 644, 737, 737, 919, 919, 941, 941]}}, "density_of_states": {"bin_width_cm-1": 50, "percent_of_modes": [0, 3, 8, 9, 12, 9, 12, 11, 9, 4, 0, 0, 0, 5, 2, 3, 1, 4, 5, 2]}, "mean_frequency_cm-1": 402, "mean_frequency_by_element_cm-1": {"Fe": 226, "V": 414, "O": 442}, "debye_temperature_of_the_mean_frequency_K": 770, "widest_gap_cm-1": 127, "branch_groups": [{"branches": 28, "range_cm-1": [0, 517], "kinetic_energy_percent": {"O": 64, "Fe": 21, "V": 15}}, {"branches": 8, "range_cm-1": [644, 1000], "kinetic_energy_percent": {"O": 75, "V": 24}}], "zero_point_energy_meV_per_atom": 74.7, "vibrational_free_energy_meV_per_atom": {"50 K": 75, "100 K": 74, "200 K": 66, "298 K": 52, "600 K": -27, "1000 K": -186}, "vibrational_entropy_J_per_K_mol_atoms": {"50 K": 0.7, "100 K": 3.5, "200 K": 10.9, "298 K": 17.4, "600 K": 31.9, "1000 K": 43.9}, "isochoric_heat_capacity_J_per_K_mol_atoms": {"50 K": 1.9, "100 K": 6.9, "200 K": 14.3, "298 K": 18.2, "600 K": 22.6, "1000 K": 24.0}, "isochoric_specific_heat_at_298_K_J_per_g_K": 0.639, "mean_on_site_force_constant_N_per_m": {"Fe": 208, "V": 761, "O": 241}, "rms_displacement_along_one_axis_at_298_K_Å": {"Fe": 0.074, "V": 0.066, "O": 0.085}, "rms_displacement_along_one_axis_at_0_K_Å": {"Fe": 0.041, "V": 0.037, "O": 0.057}, "rms_displacement_by_axis_at_298_K_Å": {"Fe": {"a": 0.077, "b": 0.076, "c": 0.069}, "V": {"a": 0.06, "b": 0.065, "c": 0.072}, "O": {"a": 0.086, "b": 0.085, "c": 0.085}}}, "ground_state": {"method": "r²SCAN+U", "program": "dft", "energy_above_hull_meV_per_atom": 4, "magnetic_order": "antiferromagnetic"}, "notes_on_the_results": {"notes": ["The zone's boundary is listed only where a wave doubles the cell. The softest mode there has 37% of its kinetic energy on Fe, 35% on O and 28% on V, and moves the atoms mostly along b.", "The forces are those of its calculated antiferromagnetic order at 0 K."]}, "run_times": {"this_property": ["r²SCAN+U single point, 55 runs (spin-polarised): from 28 s (24 atoms, 128 k-points) to 3.2 min (48 atoms, 64 k-points) on 16 vCPUs (AMD EPYC), summing to 1.8 h.", "r²SCAN+U single point, 24 runs (48 atoms, spin-polarised): from 83 s (64 k-points) to 4.7 min (4×4×4 k-mesh) on 16 vCPUs, summing to 57 min.", "PBEsol+U single point (24 atoms, 36 k-points, spin-polarised): 13 s on 4 vCPUs (AMD EPYC).", "PBEsol+U single point (24 atoms, 144 k-points, spin-polarised): 14 s on 16 vCPUs (AMD EPYC).", "PBEsol+U relaxation (24 atoms, 36 k-points, spin-polarised, 6 steps): 12 s on 16 vCPUs (AMD EPYC).", "PBEsol+U single point with band energies, 2 runs (24 atoms, 144 k-points, spin-polarised): 14 s (bands at 14 k-points) and 25 s (bands at 72 k-points) on 16 vCPUs (AMD EPYC).", "PBEsol+U DFPT permittivity and Born charges with their ground state (24 atoms, 72 k-points, 288-point k-mesh for the field's response in a reduced basis, spin-polarised): 3.8 min on 16 vCPUs (AMD EPYC).", "phonopy, phonon spectrum and thermal properties from given force constants (12 atoms): 6 s on 4 vCPUs (Intel Xeon).", "phonopy, phonon density of states from given force constants (12 atoms): 3 s on 4 vCPUs (Intel Xeon).", "phonopy, phonon dispersion from given force constants (12 atoms): 2 s on 4 vCPUs (Intel Xeon).", "Together these used 45 vCPU-hours."]}}